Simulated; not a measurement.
{"formula": "Nb2MnRh3", "space_group": "Cmmm", "property": "magnetocrystalline anisotropy and orbital moments", "method": {"name": "r²SCAN with spin–orbit coupling, in the projected form, by second variation, summed by tetrahedra", "program": "dft", "known_error": "On 20 ferromagnetic metals in our tests, given their measured structures and orders, it had the measured easy direction for 16 and the anisotropy constant within a factor of two for 10, but another order can reverse its sign. r²SCAN has no unique form for spins that can tilt. On 60 random magnets with small cells, in the DFT code but with smearing, older PAW data and coarser k-meshes, the spin–orbit part in its multicollinear form, which we trust less, differed from the projected form's by a median of 21%, and had the other sign for 6. In the projected form, second variation came within 10% of self-consistent runs for 56 of the 58 of those that had both."}, "notes": ["The anisotropy field is 2K/M, the magnetic hardness is √(K/μ₀M²), and the bound on the energy product is for a coercivity as large as that field.", "The anisotropy is for 0 K, and includes the dipolar energy. We haven't tested the orbital moments against measurements.", "An element's sites are numbered as they come in the structure.", "The remaining notes are on the crystal's structure and ground state.", "r²SCAN can give a metal moments that are too large, or that the real one lacks, and can choose the wrong order."], "caution": "Some of these results are doubtful; see the notes after them.", "structure": {"cell": {"a": 4.019, "b": 12.048, "c": 3.72}, "sites": [["Nb", "4i", 0, 0.3388, 0], ["Mn", "2a", 0, 0, 0], ["Rh", "2c", 0.5, 0, 0.5], ["Rh", "4j", 0, 0.1652, 0.5]], "relaxed_in": "r²SCAN", "starting_structure": "a calculated one from the Alexandria database"}, "values": {"anisotropy_constant_MJ_per_m3": 0.11, "anisotropy_energy_meV_per_magnetic_atom": 0.063, "easy_axis": "c", "hard_axis": "b", "direction_is_clear_of_the_k_point_error": true, "anisotropy_field_T": 1.0, "magnetic_hardness_parameter": 1.39, "bound_on_the_energy_product_kJ_per_m3": 14, "spin_magnetisation_T": 0.27, "orbital_moments_μB": {"spins along c": {"Nb": -0.013, "Mn": 0.011, "Rh1": 0.006, "Rh2": 0.014}, "spins along a": {"Nb": -0.008, "Mn": 0.013, "Rh1": 0.005, "Rh2": 0.004}}}, "ground_state": {"method": "r²SCAN", "program": "dft", "energy_above_hull_meV_per_atom": 11, "magnetic_order": "ferromagnetic"}, "notes_on_the_results": {"notes": ["Spin–orbit coupling is added to the collinear state by second variation. In r²SCAN the spin moments within atomic spheres are Nb −0.49, Mn 3.55, Rh1 0.05, Rh2 −0.07 μB. The magnetic atoms are taken to be those of Mn.", "The easiest direction is c. Spins along a cost 0.063 meV per magnetic atom more, and along b, the hardest, 0.173. The barrier between the first two is K = 0.111 MJ/m³, to within about 0.031 from the k-points and how they are summed.", "In meV per magnetic atom, the energy along a less that along c is made of +0.052 from spin–orbit coupling in second variation with smearing, −0.017 from removing the smearing and +0.028 from the dipolar fields between the atoms (without a sample's shape). Half the change in each element's spin–orbit energy is Nb −0.194, Mn −0.076, Rh +0.305. That splits what two elements cause together equally between them, and would add up to the first part if second order were exact.", "Orbital moments are means over a site's atoms, projected on orthogonalised (Löwdin) atomic orbitals, in second variation, and positive where parallel to the atom's spin.", "The elements' parts nearly cancel, so second variation may be far off a self-consistent result.", "The dipolar part is summed over the spin density of the run without spin–orbit coupling. It leaves out each atom's field on itself, taking an atom to be all the points that lie nearest to it. With touching spheres as the atoms, it would be +0.0284 meV per magnetic atom, in place of +0.0277.", "In its projected form, r²SCAN sees the spin density only along the direction that is being tested, so a tilt of the spins away from that direction has no exchange field.", "The finest k-mesh has 3,888 points. The directions' energies are summed on it by tetrahedra, which have no smearing but converge more slowly with the k-mesh. The density, the spin and orbital moments and the elements' shares have a Gaussian smearing of 0.1 eV. The PAW data and the cutoff, of 528 eV, are the defaults of the DFT code."]}, "run_times": {"this_property": ["r²SCAN single point (6 atoms, 486 k-points, spin-polarised): 23 s on 4 vCPUs (Intel Xeon).", "NumPy and SciPy, dipolar sum over the spin density: 4 s on 4 vCPUs (Intel Xeon).", "r²SCAN single point with force-theorem magnetic anisotropy, continued from the converged state (6 atoms, 486 k-points, 3,888-point k-mesh for the non-self-consistent bands, spin-polarised): 4.5 min on 4 vCPUs (Intel Xeon).", "Together these used 20 vCPU-minutes."]}}